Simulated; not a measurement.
{"formula": "GeO2", "space_group": "P4_12_12", "property": "point defect", "of": {"defect": "Si on Ge's site"}, "method": {"name": "r²SCAN supercell at one k-point, searched from several starting structures in PBEsol, corrected for its size, and set against HSE06's band edges", "program": "VASP 6.6.1, with our DFT code for the band edges and the permittivity, and pydefect 0.10.1 for the correction"}, "notes": ["Charges from +2 to −2 were calculated, in a supercell of 48 atoms whose images lie 10.0 Å apart. There, at one mean-value k-point, away from Γ, VASP relaxed 16 defect structures with PBEsol, and then, with r²SCAN, the best at each charge that the defect held. A relaxation stops, often at its first step in the second functional, once it is predicted to gain under 4 meV more in the first or 8 meV in the second, and that gain is counted. One that runs out of steps may have up to 50 meV left. The size correction (after Kumagai and Oba) uses a static permittivity of 4.7 to 5.7 by axis.", "O₂ is taken as no richer than at 1000 K and 1 bar, and all else is at 0 K.", "An electron that might trap itself beside it wasn't sought. Only the nearest neighbours are listed, so longer bonds may be left out. HSE06 often makes so wide a gap too narrow, by a few tenths of an eV or, in the widest, by over 2 eV, so levels may lie further from one edge or both than is given, and one just inside the true gap may be missed. The edges' error also passes into the formation energies of charged states, and of those with a shallow or localised carrier.", "The remaining notes are on the crystal's structure and ground state.", "The gap in r²SCAN is typically 20 to 30% too narrow, by our tests."], "caution": "Some of these results are doubtful; see the notes after them.", "structure": {"cell": {"a": 4.98, "c": 7.11}, "sites": [["Ge", "4a", 0.1742, 0.1742, 0], ["O", "8b", 0.1671, 0.7742, 0.4573]], "relaxed_in": "r²SCAN", "starting_structure": "a calculated one from the Materials Project"}, "values": {"host_band_gap_eV": 5.45, "stable_charges": [0], "transition_levels": [], "formation_energy_with_fermi_level_at_valence_band_top_eV": {"0": 0.01}, "formation_energy_with_fermi_level_in_mid_gap_eV": 0.01, "growth_for_these_energies": {"favours_the_defect": "most", "chemical_potentials_from_elements_at_0_K_eV": {"Si": -3.83, "Ge": 0.0}, "in_equilibrium_with": ["solid SiO₂ from the Materials Project"]}}, "ground_state": {"method": "r²SCAN", "program": "our DFT code", "energy_above_hull_meV_per_atom": 72, "magnetic_order": "none"}, "notes_on_the_results": {"notes": ["Aligned by the mean electrostatic potential, HSE06's valence-band top lies 0.86 eV below r²SCAN's, and its conduction-band bottom 0.37 eV above r²SCAN's, whose gap is 4.21 eV with the supercell's settings. Unless it is said below, a deep level stays put while those edges move, so its depth changes by that edge's shift.", "At a charge of 0, it has 4 O at 1.62 Å, where Ge had 4 O at 1.75 Å. At a charge of +1 the defect has the localised hole. 76% of its orbital is on one O, with 10% on another O nearby. The first O's bond to Si, of 1.62 Å, lengthens by 0.09 Å, and its bond to Ge, of 1.75 Å, lengthens by 0.14 Å. The O moves 0.19 Å relative to those neighbours.", "The following capture's numbers are only for information, and aren't settled, since the energy of one of its two charges isn't. At a charge of +1 the defect can capture an electron from the conduction-band bottom, which frees 4.66 eV. The atoms then move, by 3.0 amu^½ Å in mass-weighted distance, and give 1.35 eV to phonons, so the emission peaks at 3.31 eV. Of that relaxation, 0.40 eV is the correction for the cell's size, mostly for the ions' polarisation beyond it. The motion and its forces are only those within the cell. By the forces that set off that motion, the phonons' mean energy is 70 meV, and so the Huang–Rhys factor is 19. That makes the band 0.72 eV wide at half its height in the cold, and 0.77 eV at 300 K. The two states' parabolas cross 2.0 eV up, which is the classical barrier to capture without light. Any error in HSE06's gap passes into these energies.", "A hole traps itself beside it by 0.79 eV, and in the perfect crystal by 0.70 eV, so the defect hardly binds it, and the energy and levels at a charge of +1 aren't counted.", "These numbers aren't settled, and are only for information. With the Fermi level at the valence-band top, the formation energy came out at 1.37 eV at a charge of +2 and −0.78 eV at +1. A localised carrier's energy is from an orbital of the distorted cell without it, and moves with its band edge from r²SCAN to HSE06. Counted from the valence-band top, the runs put the level (+1/0) at 0.79 eV.", "The remaining notes are on the crystal's structure and ground state.", "The crystal lies 72 meV per atom above another structure of this formula, one from the Materials Project in space group P4_2/mnm."], "on_the_method": {"known_error": "This sort of defect wasn't checked systematically, but donors' levels deeper than 0.1 eV were 0.4 eV from measured ones on average, and anion vacancies' 0.6 eV; formation energies were 0.5 eV off for Schottky and Frenkel pairs, nearly all in halides, and a like calculation of neutral oxygen vacancies was 0.8 eV off."}}, "run_times": {"this_property": ["Our DFT code, r²SCAN single point (12 atoms, 64 k-points): 4 s on 4 vCPUs (AMD EPYC 9R45).", "Our DFT code, HSE06 single point (12 atoms, 32 k-points): 11 s on 16 vCPUs (AMD EPYC).", "Our DFT code, r²SCAN single point with band energies (12 atoms, 108 k-points, bands at 4 k-points): 6 s on 4 vCPUs (Intel Xeon 6975P-C).", "Our DFT code, r²SCAN DFPT Γ-point phonons, permittivity and Born charges with their ground state (12 atoms, 64 k-points, further k-points of its own for the field's response): 24 s on 16 vCPUs (AMD EPYC).", "pydefect, finite-size charge corrections, 18 runs: 2 to 3 s each on 4 vCPUs (AMD EPYC), summing to 51 s.", "Its runs, timed or not, include those on the perfect crystal, and any on an element, but not those behind its hull of competing phases."]}}